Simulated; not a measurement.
{"formula": "Na3AsS3", "space_group": "P2_13", "property": "point defect", "of": {"defect": "Cr on As's site"}, "method": {"name": "r²SCAN supercell at one k-point, searched from several starting structures in PBEsol, corrected for its size, and set against HSE06's band edges", "program": "VASP 6.6.1, with our DFT code for the band edges and the permittivity, and pydefect 0.10.1 for the correction", "known_error": "Twenty-nine levels of Ti to Cu, nearly all in tetrahedral semiconductors, were 0.2 eV from measured ones on average, but both in gaps of over 3.5 eV were 0.8 too high; formation energies were 0.5 eV off for Schottky and Frenkel pairs, nearly all in halides, and a like calculation of neutral oxygen vacancies was 0.8 eV off."}, "notes": ["Only the nearest neighbours are listed, so longer bonds may be left out.", "The remaining notes are on the crystal's structure and ground state.", "The gap in r²SCAN is typically 20 to 30% too narrow, by our tests."], "caution": "Some of these results are doubtful; see the notes after them.", "values": {"stable_charges": null, "transition_levels": null, "formation_energy_with_fermi_level_at_valence_band_top_eV": null, "formation_energy_with_fermi_level_in_mid_gap_eV": null}, "structure": {"cell": {"a": 8.533}, "sites": [["Na", "4a", 0.0814, 0.0814, 0.0814], ["Na", "4a", 0.3115, 0.3115, 0.3115], ["Na", "4a", 0.8183, 0.8183, 0.8183], ["As", "4a", 0.5278, 0.5278, 0.5278], ["S", "12b", 0.0016, 0.2245, 0.3948]], "relaxed_in": "r²SCAN", "starting_structure": "a measured one from the Crystallography Open Database"}, "ground_state": {"method": "r²SCAN", "program": "our DFT code", "energy_above_hull_meV_per_atom": 0, "magnetic_order": "none"}, "notes_on_the_results": {"notes": ["Charges from +3 to −3 were calculated, in a supercell of 56 atoms whose images lie 12.1 Å apart. There, at one mean-value k-point, away from Γ, VASP relaxed 31 defect structures with PBEsol, and then, with r²SCAN, the best at each charge that the defect held. A relaxation stops, often at its first step in the second functional, once it is predicted to gain under 4 meV more in the first or 8 meV in the second, and that gain is counted. One that runs out of steps may have up to 50 meV left. The size correction (after Kumagai and Oba) uses a static permittivity of 9.9.", "The band edges are HSE06's, by our DFT code, 3.4 eV apart. Aligned by the mean electrostatic potential, HSE06's valence-band top lies 0.34 eV below r²SCAN's, and its conduction-band bottom 0.21 eV above r²SCAN's, whose gap is 2.88 eV with the supercell's settings. Unless it is said below, a deep level stays put while those edges move, so its depth changes by that edge's shift.", "The defect's levels aren't settled, since at a charge of +3 the whole cell rearranged. Started from the same rearrangement, the perfect supercell gains nothing that matters in PBEsol, so the rearrangement is the defect's own, and reaches too far for this cell.", "The study goes on without counting those runs of the defect, so none of the numbers below is settled. That leaves no calculated state at a charge of +3, though one there may be stable. It may lie far lower, so any formation energy below may be far too high, and any charge beyond those that were calculated is a guess. As the Fermi level rises through the gap, the defect's charge goes from +1 to 0, then −1, then −2. (+1/0) lies 0.44 eV above the valence-band top and 2.99 eV below the conduction-band bottom. (0/−1) lies 2.25 eV above the valence-band top and 1.18 eV below the conduction-band bottom. (−1/−2) lies 3.35 eV above the valence-band top and 0.08 eV below the conduction-band bottom.", "At a charge of +1, with two unpaired electrons and 84% of the atoms' spin on one Cr, it has 3 S at 2.12 to 2.15 Å, where As had 3 S at 2.26 Å, and lies 0.4 Å off the site. At a charge of 0, with three unpaired electrons and 92% of the atoms' spin on one Cr, it has 3 S at 2.21 Å, where As had 3 S at 2.26 Å, and lies 0.4 Å off the site. At a charge of −1, with four unpaired electrons and 96% of the atoms' spin on one Cr, it has 3 S at 2.31 Å, where As had 3 S at 2.26 Å, and lies 0.5 Å off the site. At a charge of −2, with five unpaired electrons and 95% of the atoms' spin on one Cr, it has 3 S at 2.40 Å, where As had 3 S at 2.26 Å, and lies 0.3 Å off the site.", "Formation energy, not settled: 1.47 eV with the Fermi level in mid-gap (1.03 eV at the valence-band top and 0.21 eV at the conduction-band bottom), under the conditions of growth that favour the defect most, with chemical potentials, counted from the elements at 0 K, of −2.75 eV for Cr and −0.98 eV for As, in equilibrium with solid Na₂S from the Materials Project and solid NaCrS₂ from the Materials Project.", "At a charge of −1 the defect can capture a hole from the valence-band top, which frees 2.25 eV. Its luminescence isn't settled, since its levels aren't, so these numbers are only for information. The atoms then move, by 2.8 amu^½ Å in mass-weighted distance, and give 0.77 eV to phonons, so the emission peaks at 1.49 eV. Of that relaxation, 0.29 eV is the correction for the cell's size, mostly for the ions' polarisation beyond it. The motion and its forces are only those within the cell. By the forces that set off that motion, the phonons' mean energy is 34 meV, and so the Huang–Rhys factor is 23. That makes the band 0.38 eV wide at half its height in the cold, and 0.50 eV at 300 K. The two states' parabolas cross 0.72 eV up, which is the classical barrier to capture without light. Any error in HSE06's gap passes into these energies.", "At a charge of +3 at least one starting structure didn't settle, or rearranged the whole cell, and is left out. Where Cr has a partly filled d or f shell, its levels are less sure, since r²SCAN misplaces such a shell. That near the conduction-band bottom, and at so high a charge, (−1/−2) may not lie in the gap at all, given the error of the correction for the cell's size.", "These further numbers aren't settled. A state at a charge of +3 isn't counted, since the whole cell rearranged. If it is counted, then by r²SCAN's own states, at +3, +2, +1, 0, −1, −2 and −3, (+3/+1) lies 0.19 eV above the valence-band top.", "The remaining notes are on the crystal's structure and ground state.", "Learned potentials relaxed some other structures of this formula and put them higher, and DFT didn't calculate them, so one may still be lower."]}, "run_times": {"this_property": ["Our DFT code, r²SCAN single point (28 atoms, 3×3×3 k-mesh): 9 s on 4 vCPUs (Intel Xeon 6975P-C).", "Our DFT code, HSE06 single point with band energies (28 atoms, 3×3×3 k-mesh, bands at 2 k-points): 3.1 min on 16 vCPUs (Intel Xeon).", "Our DFT code, r²SCAN single point with band energies (28 atoms, 32 k-points, bands at 4 k-points): 14 s on 4 vCPUs (AMD EPYC).", "Our DFT code, r²SCAN DFPT Γ-point phonons, permittivity and Born charges with their ground state (28 atoms, 32 k-points, further k-points of its own for the field's response): 88 s on 16 vCPUs (AMD EPYC).", "pydefect, finite-size charge corrections, 34 runs: 2 to 4 s each on 4 vCPUs, summing to 99 s.", "Its runs, timed or not, include those on the perfect crystal, and any on an element, but not those behind its hull of competing phases."]}}